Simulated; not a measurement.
{"defect": "interstitial In", "place": "4.9 Å into the amorphous Al₂O₃ from interface 2, amorphous InGa₃Zn₂O₈ over amorphous Al₂O₃", "stack": "amorphous Al₂O₃ on amorphous InGa₃Zn₂O₈", "series": ["interstitial In in a stack of amorphous Al₂O₃ on amorphous InGa₃Zn₂O₈, by its depth at interface 1, amorphous InGa₃Zn₂O₈ under amorphous Al₂O₃"], "model": "The clean cell has 270 atoms and is 11.0 × 11.0 Å in the plane. It repeats 14 Å of amorphous InGa₃Zn₂O₈ and 11 Å of amorphous Al₂O₃, with no vacuum. The periodic stack has 14 Å of amorphous InGa₃Zn₂O₈ and 11 Å of amorphous Al₂O₃, with two abrupt interfaces and no hydrogen. Both glasses were melted and quenched together, with walls to keep their cations from mixing, on the learned potential NEP89, and then annealed on the learned potential PET-MAD, while a restraint kept the layers from polarising along the normal. This one was chosen from 8 that r²SCAN relaxed, by their energies, gaps, built-in fields and odd coordinations. It was quenched as InGaZnO₄, and Ga then replaced half of the In, evenly in depth and on the sites with fewer neighbours. r²SCAN aged it by keeping whichever of 1022 local disturbances lowered it, and relaxed its atoms and its period at a fixed area. The glass rearranged on that replacement, with atoms moving by up to 2.2 Å, so a site may have other neighbours than in the InGaZnO₄ stack. It is one model of many possible local structures.", "method": "Plane-wave PAW DFT in our DFT code, with waves that fade out about a cutoff of 510 eV and end at 561, the one k-point (¼, ¼, ¼) and 0.01 eV of Gaussian smearing. The meta-GGA r²SCAN and the screened hybrid HSE06 each relaxed all the atoms, at a fixed lattice. The learned potential PET-MAD, which knows no charge, relaxed 78 starts near this site and proposed 32 forms. Rough neutral single points, and then the relaxed states' orbitals, suggested which charges could be stable with the Fermi level between about 0.0 and 4.5 eV on HSE06's scale below. No charge past ±4 was tried, nor past ±2 in a cell that differs from the clean one only by an O atom or an added H. r²SCAN relaxed the likeliest forms, and some that were built by rule, with the charge +3, +2, +1 or 0. In each charge that it held, it also relaxed any new form among the lowest two that another learned potential found from those forms and 32 or more distortions. That search had two rounds, whose starts and forms are counted together, repeats included. The second had more and other distortions, and handed up to twice as many forms to r²SCAN. HSE06 relaxed the lowest of them and further starts, with the charge +3, +2 or +1. Each charge's lowest state was then solved again, in every functional, with a free spin and a search for lower electronic states. A charge counts only if it stays at the defect. Its periodic images are removed by this study's own solution of Komsa and Pasquarello's model, with a Gaussian charge and a fitted dipole between layers of calculated permittivity, lined up at the far atoms. As a check, HSE06 relaxed each state again in a cell of twice the area, without that search. A layer's band edges are calculated apart, in the same functional on a k-mesh, and lined up by the potential at its inner atoms. They are the bulk material's, and lack a thin layer's confinement, though a monolayer's are those of the lone sheet. A crystal's have r²SCAN's shift from spin–orbit coupling, which nothing else has, and a glass's lie in the tails of its bands. No energy has vibrations or temperature.", "known_errors": "Against 10 measured levels of dangling bonds at Si and SiC under SiO₂, HSE06 was 0.58 eV off on average (28% of the gap). That failed our check, as it did no better between like cases than predicting no change. On Si its +1/0 levels were on average 0.31 eV too low (28%), and its 0/−1 levels 0.13 eV too high (12%). On SiC those of a C adatom over a second-layer C, which may not be the measured centre, were 2.01 eV too high (62%). Against 46 measured levels of main-group defects in bulk crystals, placed in the middle of such stacks' channels, HSE06 gave a value for 43, and was 0.13 eV off on average (7% of the gap). That missed our marks, but beat predicting no change between like cases. Against 24 measured levels of transition metals placed likewise, HSE06 was 0.18 eV off on average (13% of the gap). That passed our check. Against 9 measured levels in insulators, which are less surely assigned, HSE06 gave a value for 7, and was 0.54 eV off on average (8% of the insulator's calculated gap), mostly too low. That missed our marks, but beat predicting no change between like cases. Against 36 measured valence offsets at insulators, HSE06 was 0.73 eV off on average (36% of their size), mostly too low. That missed our marks, but beat predicting no change between like cases. HSE06's isotropic hyperfine couplings were a median of 22% from 9 measured ones. That missed our marks, but beat predicting no change between like cases. A 4×4 k-mesh moved r²SCAN's formation energies of seven defects by up to 0.03 eV (about 1%) in a stack on Si that is 12 Å wide, and a Si vacancy's by 0.18 eV (about 5%) in one of 11 Å. The search for forms had one round unless the method says two, and it can miss a lower one, above all in a glass. After one round, a harder search put some charge over 0.1 eV lower in r²SCAN in 18 of 70 random defects, by 0.55 eV on average (19% of those formation energies) and up to 1.3. After two, a third round did so in 8 of 50 others, by 0.47 eV on average (23% of those formation energies) and up to 1.0. A state with fewer than two unpaired electrons had our DFT code's light search for lower electronic states, and its standard one lowered none of 180 such states. In 139 defects, VASP's r²SCAN levels on the same structures differed by 0.02 eV on average (0.8% of the first layer's HSE06 gap).", "notes": ["In HSE06 these atoms have left their sites in the clean stack, by up to 2.4 Å: in charge +3, Al165 and O236; in charge +2 and +1, Al165. The energies and levels of such a charge include that rearrangement.", "In HSE06's charge +3 the stack has rebonded well beyond the defect, and an atom over 5 Å away has moved by over 1 Å. Its energy and levels include that rearrangement.", "In HSE06's charge +3, +2 and +1 the added atom has pushed one of the stack's own over 2 Å away. The place given is the added atom's, and the trap may lie several Å from it.", "The defect may have further levels in its own layer's wider gap, since a charge whose orbital lies in the bands of amorphous InGa₃Zn₂O₈ can't be kept on it here.", "In HSE06 the valence band of amorphous Al₂O₃ reaches into the gap of amorphous InGa₃Zn₂O₈, to 0.29 eV, so a level or a Fermi level under that lies in that band.", "At a level outside the gap of amorphous InGa₃Zn₂O₈, one of the two charges would in time give its carrier to those bands. It stays at the defect here, since this thin cell's gap is wider or its own atoms hold it.", "In the cell of twice the area, the stack rearranged far from the defect in charge +3, +2 and +1, so that gives no check."], "conventions": "Edges, levels and orbitals count from each functional's own valence edge of amorphous InGa₃Zn₂O₈, where that layer comes nearest to the defect. A formation energy has the Fermi level there, and exchanges atoms with tetragonal In. A solid element has its r²SCAN structure, a dense k-mesh, and no spin unless it's Cr, Mn, Fe, Co or Ni. A hybrid's energy for a metal is a doubtful zero, as the program often warned there of an unstable state, and its search lowered Co and Ni by 0.1 to 0.3 eV an atom. Atoms keep their numbers in the clean stack. The near atoms' places count from the defect's centre, with z across the layers. Each is at its periodic image nearest that, so a bond may cross the cell's edge. An IAO charge is an atom's charge in our DFT code's intrinsic atomic orbitals. A distortion includes any shift of whole layers against each other, which so small a cell can exaggerate.", "band_edges_eV": {"HSE06": {"amorphous InGa₃Zn₂O₈": {"valence": 0.0, "conduction": 2.86}, "amorphous Al₂O₃": {"valence": 0.29, "conduction": 5.73}}, "HISS": {"amorphous InGa₃Zn₂O₈": {"valence": 0.0, "conduction": 3.81}, "amorphous Al₂O₃": {"valence": 0.25, "conduction": 6.76}}, "TASK": {"amorphous InGa₃Zn₂O₈": {"valence": 0.0, "conduction": 2.71}, "amorphous Al₂O₃": {"valence": 0.19, "conduction": 6.3}}, "r²SCAN": {"amorphous InGa₃Zn₂O₈": {"valence": 0.0, "conduction": 1.71}, "amorphous Al₂O₃": {"valence": 0.24, "conduction": 4.61}}}, "lowest held charges as the Fermi level rises through the gap of amorphous InGa₃Zn₂O₈": {"HSE06": ["+3"], "HISS": ["+3", "+1"], "TASK": ["+3", "+2", "+1"], "r²SCAN": ["+3"]}, "charge_transition_levels": [{"charges": "+3/+2", "eV": {"HSE06": 3.18, "HISS": 3.89, "TASK": 2.17, "r²SCAN": 2.28}, "against amorphous InGa₃Zn₂O₈": {"over the conduction edge": ["HSE06", "HISS", "r²SCAN"], "in the gap": ["TASK"]}, "in_HSE06": {"both_charges_can_be_the_lowest": false, "note": "The two charges differ in their bonds, so the distortion and any relaxation energy include that rebonding, which may have a barrier.", "from the edges of amorphous InGa₃Zn₂O₈, eV": {"over_valence": 3.18, "under_conduction": -0.32}, "from the edges of amorphous Al₂O₃, eV": {"over_valence": 2.89, "under_conduction": 2.54}, "at the fixed atoms of charge +2": {"vertical_level_eV": 1.1, "relaxation_energy_eV": 2.08}}}, {"charges": "+3/+1", "eV": {"HSE06": 3.06, "HISS": 3.76, "TASK": 2.27, "r²SCAN": 2.19}, "against amorphous InGa₃Zn₂O₈": {"over the conduction edge": ["HSE06", "r²SCAN"], "in the gap": ["HISS", "TASK"]}, "in_HSE06": {"both_charges_can_be_the_lowest": true, "note": "The two charges differ in their bonds, so the distortion and any relaxation energy include that rebonding, which may have a barrier.", "from the edges of amorphous InGa₃Zn₂O₈, eV": {"over_valence": 3.06, "under_conduction": -0.2}, "from the edges of amorphous Al₂O₃, eV": {"over_valence": 2.77, "under_conduction": 2.67}}}, {"charges": "+2/+1", "eV": {"HSE06": 2.93, "HISS": 3.63, "TASK": 2.37, "r²SCAN": 2.09}, "against amorphous InGa₃Zn₂O₈": {"over the conduction edge": ["HSE06", "r²SCAN"], "in the gap": ["HISS", "TASK"]}, "in_HSE06": {"both_charges_can_be_the_lowest": false, "note": "The two charges differ in their bonds, so the distortion and any relaxation energy include that rebonding, which may have a barrier.", "from the edges of amorphous InGa₃Zn₂O₈, eV": {"over_valence": 2.93, "under_conduction": -0.07}, "from the edges of amorphous Al₂O₃, eV": {"over_valence": 2.64, "under_conduction": 2.79}, "at the fixed atoms of charge +1": {"vertical_level_eV": 1.33, "relaxation_energy_eV": 1.6}}}], "U = E(q+1) + E(q−1) − 2E(q), in eV, by q": {"+2": {"HSE06": -0.25, "HISS": -0.25, "TASK": 0.2, "r²SCAN": -0.19}}, "charge_states": [{"charge": "+3", "formation_energy_eV": {"HSE06": -7.22, "HISS": -9.45, "r²SCAN": -4.86}, "in_HSE06": {"net_spin_moment_mu_B": 0, "atoms": [{"atom": "In271", "bonds_angstrom": {"O251": 2.039, "O212": 2.05, "O228": 2.13, "O107": 2.147, "O269": 2.387}, "iao_charge": 1.38}, {"atom": "Ga9", "bonds_angstrom": {"O93": 1.823, "O128": 1.836, "O89": 1.899, "O97": 1.909}, "bond_angles_degrees": [95.9, 98.8, 102.8, 108.2, 116.0, 136.1], "iao_charge": 1.08, "iao_charge_in_the_clean_stack": 1.07}, {"atom": "O92", "bonds_angstrom": {"Al187": 1.732, "Al143": 1.902, "Zn46": 1.941}, "bond_angles_degrees": [109.4, 115.1, 134.3], "iao_charge": -0.98, "iao_charge_in_the_clean_stack": -0.95}, {"atom": "Ga25", "bonds_angstrom": {"O225": 1.849, "O117": 1.868, "O106": 1.887, "O122": 1.959}, "bond_angles_degrees": [87.3, 91.0, 91.7, 96.1, 159.3, 162.5], "iao_charge": 1.2, "iao_charge_in_the_clean_stack": 1.15}, {"atom": "O229", "bonds_angstrom": {"Al171": 1.767, "Al188": 1.853, "Al172": 1.89}, "bond_angles_degrees": [99.3, 109.6, 110.6], "iao_charge": -0.9, "iao_charge_in_the_clean_stack": -0.83}, {"atom": "O71", "bonds_angstrom": {"Al154": 1.806, "Al145": 1.808, "Al161": 1.892}, "bond_angles_degrees": [97.7, 112.2, 150.1], "iao_charge": -0.88, "iao_charge_in_the_clean_stack": -0.89}, {"atom": "Al159", "bonds_angstrom": {"O219": 1.738, "O86": 1.76, "O249": 1.792, "O251": 1.813}, "bond_angles_degrees": [96.8, 100.7, 103.3, 109.9, 113.9, 131.7], "iao_charge": 1.36, "iao_charge_in_the_clean_stack": 1.33}, {"atom": "O82", "bonds_angstrom": {"Al153": 1.825, "Al172": 1.833, "Al176": 1.968}, "bond_angles_degrees": [90.7, 99.4, 103.5], "iao_charge": -0.9, "iao_charge_in_the_clean_stack": -0.87}], "new_bonds_angstrom": {"O71–Al154": 1.81, "O82–Al176": 1.97, "O97–Al187": 1.79, "O107–In271": 2.15, "Al165–O196": 2.0, "Al165–O236": 1.76, "Al188–O229": 1.85, "O212–In271": 2.05, "O228–In271": 2.13, "O251–In271": 2.04, "O269–In271": 2.39}, "broken_bonds_angstrom": {"Ga9–O92": 2.67, "Ga25–O229": 3.49, "O71–Al159": 3.36, "O82–Al149": 2.89, "O82–Al171": 2.67, "O97–Al165": 4.14, "O98–Al154": 2.8, "Al146–O213": 2.86, "Al151–O236": 3.14, "Al154–O210": 2.87, "Al165–O251": 4.59, "Al171–O228": 2.46, "Al176–O228": 2.79, "Al187–O249": 3.19}, "largest_move_of_a_host_atom_angstrom": {"within 5 Å": 2.4, "beyond": 1.51}, "localised_orbitals": [{"eV": 4.26, "spin": "both", "filling": 0.0, "share_on_the_near_atoms": 0.5, "largest_shares": {"In271": 0.21, "O251": 0.09, "O228": 0.04, "O212": 0.03}}], "included_correction_for_periodic_images_eV": 0.68, "near_atoms_angstrom": {"In271": [0.73, 0.38, 0.49], "O251": [-0.49, -0.81, 1.62], "O228": [0.95, 0.7, -1.6], "O212": [0.84, 2.42, 0.27], "O107": [2.5, -0.69, -0.07], "O220": [0.39, -1.94, -1.9], "Al188": [1.92, -0.81, -2.06], "Al159": [-2.21, -1.36, 1.47], "Al156": [0.52, 2.5, -1.61], "O79": [-1.4, 2.33, -1.35], "O244": [-1.66, 2.46, 1.4], "O269": [2.46, 1.25, 1.89], "O71": [-3.11, 0.65, -1.07], "Al187": [0.02, -0.85, 3.38], "O205": [-1.04, 0.15, -3.33], "Al154": [-2.17, 1.22, -2.5], "Al183": [-0.91, -1.57, -3.03], "Al161": [-2.84, 2.17, 0.03], "O219": [-3.14, -1.88, 0.1], "Al165": [-0.36, 3.72, 0.85], "O97": [0.49, 0.85, 3.72], "O86": [-3.1, -0.15, 2.38], "Al171": [0.49, 0.89, -4.01], "Al145": [-3.81, -1.0, -1.32], "O229": [1.57, -0.5, -3.85], "O249": [-2.12, -2.95, 2.29], "Al176": [3.43, 1.81, -2.21], "O92": [-1.39, -0.98, 4.38], "O89": [-2.15, 1.83, 4.4], "O122": [-0.94, -2.26, -4.68], "Al143": [-3.12, -0.18, 4.35], "O82": [3.02, 1.73, -4.14], "Ga9": [-0.51, 1.39, 5.26], "Al172": [3.31, -0.06, -4.43], "Zn46": [-1.39, -2.48, 5.61], "O128": [0.03, 0.19, 6.54], "O93": [0.09, 2.88, 6.13], "Ga25": [-0.11, -2.12, -6.45], "Al153": [4.63, 2.49, -4.53], "O106": [-1.18, -0.69, -7.06], "O225": [0.67, -3.79, -6.27], "O117": [1.12, -1.65, -7.77]}}, "higher_forms_without_the_electronic_search": {"r²SCAN": [{"eV_higher": 0.47, "net_spin_moment_mu_B": 0, "new_bonds_angstrom": {"Ga3–O103": 2.26, "O107–In271": 2.06, "Al162–O239": 1.91, "Al188–O229": 1.8, "O201–In271": 2.38, "O212–In271": 2.05, "O220–In271": 2.22, "O251–In271": 2.01}, "broken_bonds_angstrom": {"Ga25–O229": 2.99, "Al146–O213": 2.82, "Al162–O212": 2.88, "Al165–O251": 2.88}}, {"eV_higher": 0.51, "net_spin_moment_mu_B": 0, "new_bonds_angstrom": {"O82–Al176": 2.12, "O107–In271": 2.09, "Al188–O229": 1.81, "O212–In271": 2.07, "O220–In271": 2.24, "O228–In271": 2.26, "O251–In271": 2.04}, "broken_bonds_angstrom": {"Ga25–O229": 2.97, "O82–Al149": 2.81, "O107–Al188": 2.3, "Al146–O213": 2.71, "Al162–O212": 2.7, "Al165–O251": 2.92, "Al176–O228": 2.41}}, {"eV_higher": 0.8, "net_spin_moment_mu_B": 0, "new_bonds_angstrom": {"Ga3–O103": 2.25, "O71–Al154": 1.84, "O97–Al187": 1.89, "O107–In271": 2.07, "Al162–O239": 1.91, "Al188–O229": 1.78, "O212–In271": 2.02, "O220–In271": 2.16, "O251–In271": 2.04}, "broken_bonds_angstrom": {"Ga25–O229": 3.11, "O71–Al159": 3.31, "O98–Al154": 2.76, "Al146–O213": 2.92, "Al154–O210": 3.06, "Al162–O212": 2.85, "Al165–O251": 2.88, "Al187–O249": 3.02}}, {"eV_higher": 1.19, "net_spin_moment_mu_B": 0, "new_bonds_angstrom": {"O71–In271": 2.31, "O82–Al176": 2.14, "Al150–O236": 2.2, "O205–In271": 2.25, "O212–In271": 2.1, "O220–In271": 2.27, "O228–In271": 2.47, "O251–In271": 2.16}, "broken_bonds_angstrom": {"O82–Al149": 2.8, "Al146–O213": 2.53, "Al162–O212": 2.86, "Al165–O251": 2.76, "Al171–O205": 2.87}}]}}, {"charge": "+2", "formation_energy_eV": {"HSE06": -4.04, "HISS": -5.57, "r²SCAN": -2.58}, "in_HSE06": {"net_spin_moment_mu_B": 1, "atoms": [{"atom": "In271", "bonds_angstrom": {"O251": 2.123, "O212": 2.197, "O107": 2.218}, "bond_angles_degrees": [94.2, 107.9, 123.1], "iao_charge": 1.01}, {"atom": "Ga25", "bonds_angstrom": {"O117": 1.854, "O225": 1.864, "O106": 1.904, "O122": 1.923}, "bond_angles_degrees": [87.5, 90.6, 90.9, 95.6, 152.3, 170.3], "iao_charge": 1.21, "iao_charge_in_the_clean_stack": 1.15}, {"atom": "O229", "bonds_angstrom": {"Al171": 1.837, "Al188": 1.86, "Al172": 1.911}, "bond_angles_degrees": [95.4, 98.7, 101.9], "iao_charge": -0.9, "iao_charge_in_the_clean_stack": -0.83}, {"atom": "O71", "bonds_angstrom": {"Al145": 1.81, "Al154": 1.821, "Al161": 1.836}, "bond_angles_degrees": [100.6, 113.4, 145.9], "iao_charge": -0.88, "iao_charge_in_the_clean_stack": -0.89}, {"atom": "Al159", "bonds_angstrom": {"O219": 1.726, "O86": 1.763, "O251": 1.774, "O249": 1.776}, "bond_angles_degrees": [98.0, 98.7, 106.2, 111.0, 112.3, 129.1], "iao_charge": 1.33, "iao_charge_in_the_clean_stack": 1.33}, {"atom": "O82", "bonds_angstrom": {"Al153": 1.861, "Al172": 1.872, "Al176": 2.012}, "bond_angles_degrees": [89.9, 98.9, 99.1], "iao_charge": -0.88, "iao_charge_in_the_clean_stack": -0.87}, {"atom": "Al149", "bonds_angstrom": {"O105": 1.734, "O204": 1.741, "O134": 1.768, "O130": 1.782}, "bond_angles_degrees": [92.5, 94.3, 110.0, 115.4, 120.0, 120.9], "iao_charge": 1.32, "iao_charge_in_the_clean_stack": 1.29}, {"atom": "O97", "bonds_angstrom": {"Al170": 1.76, "Al187": 1.8, "Ga9": 1.89}, "bond_angles_degrees": [106.2, 116.9, 120.2], "iao_charge": -0.87, "iao_charge_in_the_clean_stack": -0.85}], "new_bonds_angstrom": {"Ga3–O103": 2.29, "O71–Al154": 1.82, "O82–Al176": 2.01, "O97–Al187": 1.8, "O107–In271": 2.22, "Al165–O196": 1.82, "Al188–O229": 1.86, "O212–In271": 2.2, "O251–In271": 2.12}, "broken_bonds_angstrom": {"Ga25–O229": 3.14, "O71–Al159": 3.44, "O82–Al149": 2.77, "O97–Al165": 4.01, "O98–Al154": 2.8, "Al146–O213": 2.83, "Al154–O210": 2.87, "Al165–O251": 4.39, "Al187–O249": 3.18, "Al189–O196": 2.41}, "largest_move_of_a_host_atom_angstrom": {"within 5 Å": 2.11, "beyond": 0.68}, "hirshfeld_spins": {"In271": 0.49, "O251": 0.11}, "hyperfine_couplings_MHz": [{"atom": "In271", "isotope": "In-115", "isotropic": 10553.6, "principal_values": [10478.0, 10489.9, 10693.1]}, {"atom": "O251", "isotope": "O-17", "isotropic": -150.4, "principal_values": [-186.0, -132.7, -132.4]}, {"atom": "O212", "isotope": "O-17", "isotropic": -54.0, "principal_values": [-73.8, -44.1, -44.1]}, {"atom": "O228", "isotope": "O-17", "isotropic": -31.9, "principal_values": [-46.3, -24.7, -24.6]}], "localised_orbitals": [{"eV": 1.82, "spin": "up", "filling": 1.0, "share_on_the_near_atoms": 0.88, "largest_shares": {"In271": 0.47, "O251": 0.12}}, {"eV": 3.63, "spin": "down", "filling": 0.0, "share_on_the_near_atoms": 0.79, "largest_shares": {"In271": 0.41, "O251": 0.11}}], "included_correction_for_periodic_images_eV": 0.29, "near_atoms_angstrom": {"In271": [0.35, 0.09, 0.08], "O251": [-0.53, -0.93, 1.73], "O212": [0.94, 2.2, 0.15], "O107": [2.43, -0.66, -0.15], "O228": [1.41, 0.9, -2.06], "O220": [0.46, -1.93, -1.9], "O79": [-1.27, 2.26, -1.38], "Al159": [-2.24, -1.36, 1.52], "Al156": [0.59, 2.55, -1.69], "Al188": [2.06, -0.85, -2.19], "O244": [-1.74, 2.48, 1.37], "O71": [-3.09, 0.66, -1.12], "O205": [-0.85, 0.17, -3.29], "Al165": [-0.3, 3.34, 0.73], "Al154": [-2.07, 1.19, -2.53], "O269": [2.51, 1.37, 1.98], "Al183": [-0.86, -1.55, -3.03], "Al187": [-0.02, -0.87, 3.41], "O219": [-3.07, -1.87, 0.1], "Al161": [-2.92, 2.11, -0.01], "O97": [0.45, 0.83, 3.76], "O86": [-3.16, -0.14, 2.4], "Al145": [-3.76, -1.01, -1.31], "Al171": [0.79, 0.94, -3.93], "Al176": [3.27, 1.79, -2.19], "O249": [-2.22, -2.92, 2.37], "O229": [1.7, -0.65, -4.0], "Al170": [2.17, 1.21, 3.69], "O122": [-0.92, -2.25, -4.68], "O82": [2.97, 1.7, -4.18], "Ga9": [-0.58, 1.36, 5.25], "Al172": [3.46, -0.08, -4.48], "O134": [0.47, 1.16, -5.76], "Ga25": [0.05, -1.99, -6.31], "Al153": [4.62, 2.51, -4.46], "O204": [3.1, 0.11, -6.23], "Al149": [1.94, 1.31, -6.72], "O106": [-1.11, -0.64, -7.0], "O225": [0.7, -3.73, -6.24], "O117": [1.21, -1.59, -7.71], "O105": [2.6, 2.86, -7.11], "O130": [1.94, 0.8, -8.43]}}, "higher_forms_without_the_electronic_search": {"r²SCAN": [{"eV_higher": 0.48, "net_spin_moment_mu_B": 1, "new_bonds_angstrom": {"O82–Al176": 2.13, "O107–In271": 2.2, "Al188–O229": 1.86, "O212–In271": 2.28, "O220–In271": 2.49, "O228–In271": 2.4, "O251–In271": 2.16}, "broken_bonds_angstrom": {"Ga25–O229": 2.8, "O82–Al149": 2.7, "Al165–O251": 2.68}}, {"eV_higher": 0.55, "net_spin_moment_mu_B": 1, "new_bonds_angstrom": {"O71–Al154": 1.83, "O82–Al176": 2.05, "O97–Al187": 1.92, "O98–Al182": 2.23, "O107–In271": 2.22, "Al188–O229": 1.84, "O212–In271": 2.35, "O220–In271": 2.42, "O228–In271": 2.29, "O251–In271": 2.18}, "broken_bonds_angstrom": {"Ga25–O229": 3.08, "O71–Al159": 3.37, "O82–Al149": 2.78, "O98–Al154": 2.77, "Al141–O219": 2.48, "Al146–O213": 2.72, "Al154–O210": 2.89, "Al165–O251": 2.89, "Al187–O249": 3.06}}, {"eV_higher": 0.61, "net_spin_moment_mu_B": 1, "new_bonds_angstrom": {"Ga3–O103": 2.27, "O71–Al154": 1.83, "O97–Al187": 1.92, "O107–In271": 2.22, "Al162–O239": 2.02, "Al188–O229": 1.82, "O212–In271": 2.19, "O220–In271": 2.4, "O251–In271": 2.14}, "broken_bonds_angstrom": {"Ga25–O229": 3.11, "O71–Al159": 3.35, "O98–Al154": 2.78, "Al146–O213": 2.81, "Al154–O210": 3.04, "Al165–O251": 2.81, "Al187–O249": 3.05}}]}}, {"charge": "+1", "formation_energy_eV": {"HSE06": -1.11, "HISS": -1.93, "r²SCAN": -0.49}, "in_HSE06": {"net_spin_moment_mu_B": 0, "atoms": [{"atom": "In271", "bonds_angstrom": {"O251": 2.203, "O212": 2.498}, "bond_angles_degrees": [120.8], "iao_charge": 0.66}, {"atom": "Ga25", "bonds_angstrom": {"O225": 1.864, "O117": 1.868, "O106": 1.902, "O122": 1.922}, "bond_angles_degrees": [87.5, 89.7, 90.4, 95.1, 151.6, 174.2], "iao_charge": 1.21, "iao_charge_in_the_clean_stack": 1.15}, {"atom": "O229", "bonds_angstrom": {"Al171": 1.847, "Al188": 1.889, "Al172": 1.906}, "bond_angles_degrees": [96.0, 97.8, 101.7], "iao_charge": -0.9, "iao_charge_in_the_clean_stack": -0.83}, {"atom": "O71", "bonds_angstrom": {"Al145": 1.813, "Al154": 1.824, "Al161": 1.834}, "bond_angles_degrees": [100.9, 113.4, 145.1], "iao_charge": -0.88, "iao_charge_in_the_clean_stack": -0.89}, {"atom": "Al159", "bonds_angstrom": {"O219": 1.739, "O251": 1.752, "O86": 1.769, "O249": 1.776}, "bond_angles_degrees": [95.9, 97.6, 108.1, 109.4, 112.3, 131.2], "iao_charge": 1.3, "iao_charge_in_the_clean_stack": 1.33}, {"atom": "O97", "bonds_angstrom": {"Al170": 1.759, "Al187": 1.806, "Ga9": 1.884}, "bond_angles_degrees": [105.8, 117.4, 120.8], "iao_charge": -0.87, "iao_charge_in_the_clean_stack": -0.85}, {"atom": "Al165", "bonds_angstrom": {"O212": 1.763, "O222": 1.789, "O244": 1.804, "O196": 1.823}, "bond_angles_degrees": [87.7, 89.5, 107.5, 115.3, 118.3, 128.6], "iao_charge": 1.35, "iao_charge_in_the_clean_stack": 1.35}, {"atom": "O98", "bonds_angstrom": {"Al192": 1.807, "Al174": 1.832, "Al157": 1.834, "Al182": 2.272}, "bond_angles_degrees": [88.0, 88.8, 93.0, 100.8, 110.0, 157.6], "iao_charge": -0.89, "iao_charge_in_the_clean_stack": -0.9}], "new_bonds_angstrom": {"Ga3–O103": 2.28, "O71–Al154": 1.82, "O97–Al187": 1.81, "Al165–O196": 1.82, "Al188–O229": 1.89, "O212–In271": 2.5, "O251–In271": 2.2}, "broken_bonds_angstrom": {"Ga25–O229": 3.1, "O71–Al159": 3.52, "O97–Al165": 4.05, "O98–Al154": 2.81, "Al146–O213": 2.75, "Al154–O210": 2.86, "Al165–O251": 4.59, "Al187–O249": 3.25, "Al189–O196": 2.39}, "largest_move_of_a_host_atom_angstrom": {"within 5 Å": 2.12, "beyond": 0.65}, "localised_orbitals": [{"eV": 2.05, "spin": "both", "filling": 1.0, "share_on_the_near_atoms": 0.9, "largest_shares": {"In271": 0.48, "O251": 0.12}}], "included_correction_for_periodic_images_eV": 0.07, "near_atoms_angstrom": {"In271": [0.0, 0.0, 0.0], "O251": [-0.55, -1.1, 1.83], "O212": [1.01, 2.28, 0.13], "O107": [2.48, -0.67, -0.22], "O228": [1.51, 0.96, -2.14], "O220": [0.49, -1.98, -1.97], "O79": [-1.26, 2.32, -1.4], "Al159": [-2.25, -1.4, 1.55], "Al156": [0.62, 2.55, -1.68], "Al188": [2.07, -0.83, -2.17], "O244": [-1.73, 2.51, 1.37], "O71": [-3.11, 0.7, -1.15], "O205": [-0.82, 0.19, -3.29], "Al165": [-0.27, 3.35, 0.71], "Al154": [-2.04, 1.21, -2.53], "O269": [2.51, 1.39, 2.0], "Al183": [-0.84, -1.54, -3.03], "Al187": [-0.04, -0.91, 3.46], "Al161": [-2.92, 2.12, -0.01], "O219": [-3.11, -1.87, 0.11], "O97": [0.44, 0.8, 3.79], "O86": [-3.18, -0.17, 2.42], "Al145": [-3.75, -0.99, -1.32], "Al171": [0.83, 0.97, -3.95], "O222": [0.79, 3.74, 2.1], "O196": [-0.12, 4.34, -0.81], "O229": [1.71, -0.65, -4.02], "Al170": [2.15, 1.2, 3.68], "O249": [-2.29, -2.98, 2.37], "Al174": [-1.74, 4.26, -1.61], "O122": [-0.93, -2.23, -4.68], "Ga9": [-0.6, 1.34, 5.26], "O98": [-2.16, 3.89, -3.36], "Al172": [3.48, -0.12, -4.51], "Al182": [-0.27, 3.87, -4.62], "Al192": [-3.01, 3.1, -4.74], "Ga25": [0.08, -1.97, -6.3], "Al157": [-2.38, -5.34, -3.78], "O106": [-1.08, -0.63, -7.0], "O225": [0.7, -3.72, -6.22], "O117": [1.2, -1.65, -7.76]}}, "higher_forms_without_the_electronic_search": {"r²SCAN": [{"eV_higher": 0.45, "net_spin_moment_mu_B": 0, "new_bonds_angstrom": {"O71–Al154": 1.84, "O97–Al187": 1.92, "O107–In271": 2.41, "Al165–O269": 2.19, "Al165–In271": 2.85, "Al188–O229": 1.87, "O220–In271": 2.42, "O251–In271": 2.24}, "broken_bonds_angstrom": {"Ga25–O229": 3.05, "O71–Al159": 3.49, "O98–Al154": 2.73, "Al154–O210": 2.84, "Al162–O269": 2.58, "Al165–O251": 3.2, "Al187–O249": 3.17}}, {"eV_higher": 0.54, "net_spin_moment_mu_B": 0, "new_bonds_angstrom": {"O107–In271": 2.39, "Al188–O229": 2.01, "O251–In271": 2.3}}]}}], "charges_tried_and_not_held": {"r²SCAN": {"0": "an electron lay in the stack's own empty states, wholly or in part"}}, "agreement_of_the_functionals": {"formation_energies_of_one_sign": "3 of 3"}, "run_times": ["r²SCAN relaxation in our DFT code, 23 runs (270 to 271 atoms): 85 to 950 s each on 16 vCPUs (AMD EPYC, AMD EPYC 9755, Intel Xeon, Intel Xeon 6975P-C).", "search of the defect's forms with the learned potential PET-MAD, 2 runs (271 atoms): 376 to 550 s each on 16 vCPUs (AMD EPYC).", "r²SCAN single point with a search for lower states in our DFT code, 4 runs (270 to 271 atoms): 129 to 314 s each on 16 vCPUs (AMD EPYC, Intel Xeon).", "r²SCAN rough single points on the proposed forms in our DFT code, 8 runs (271 atoms): 158 to 298 s each on 16 vCPUs (AMD EPYC 9755, Intel Xeon).", "relaxations with a learned potential, and not DFT, 6 runs (271 atoms): 10 to 27 s each on one shared H100.", "r²SCAN relaxation in our DFT code, 3 runs (270 to 271 atoms): 14 to 17 s each on one H100.", "r²SCAN single point with a search for lower states in our DFT code, 3 runs (271 atoms): 13 to 16 s each on one H100.", "HSE06 relaxation in our DFT code, 2 runs (270 to 540 atoms): 25 to 29 s each on one H200.", "HSE06 single point with a search for lower states in our DFT code (270 atoms): 588 s on 32 vCPUs (AMD EPYC).", "HSE06 relaxation in our DFT code, 6 runs (271 to 541 atoms): 18 to 102 s each on one H100.", "HSE06 single point with a search for lower states in our DFT code, 5 runs (271 atoms): 38 to 59 s each on one H100.", "HISS single point with a search for lower states in our DFT code, 3 runs (271 atoms): 51 to 78 s each on one H100.", "HISS single point with a search for lower states in our DFT code (270 atoms): 559 s on 32 vCPUs (AMD EPYC).", "TASK single point with a search for lower states in our DFT code, 3 runs (271 atoms): 13 to 19 s each on one H100.", "TASK single point with a search for lower states in our DFT code (270 atoms): 145 s on 16 vCPUs (AMD EPYC)."]}